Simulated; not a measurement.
{"formula": "K2Te", "space_group": "Fm-3m", "property": "relaxed structure and ground state", "method": {"name": "rVV10", "program": "VASP 6.6.1", "in_general": "The crystal is relaxed with density functional theory in VASP, a plane-wave PAW code, using rVV10, a nonlocal van der Waals functional, with spin. DFT starts from a learned potential's guess (PET-MAD or PET-OMat) where that lies near the starting structure, and from the starting structure too where the guess goes far. A few collinear magnetic orders are tried wherever a moment survives, and the relaxation keeps the starting symmetry unless such an order lowers it. All this is at 0 K, for perfectly ordered crystals, without zero-point energy, spin–orbit coupling or a Hubbard U. VASP gives the energies, forces and stresses, and our own optimiser moves the atoms and the cell, with the stress corrected for the finite cutoff.", "caveats": ["Spin–orbit coupling, which is left out, may narrow this gap. In our tests on 257 tellurides, pooled over methods from PBE and r²SCAN to hybrids and G₀W₀, it took 0.2 eV off the gap in the median, and up to 0.6."]}, "values": {"volume_Å3_per_atom": 45.01, "density_g_per_cm3": 2.53, "formation_energy_eV_per_atom": -1.056, "band_gap_eV": 1.85, "least_direct_gap_eV": 1.91, "magnetic_order": "none"}, "structure": {"cell": {"a": 8.144}, "sites": [["K", "8c", 0.25, 0.25, 0.25], ["Te", "4a", 0, 0, 0]], "relaxed_in": "rVV10", "starting_structure": "a measured one from the Crystallography Open Database", "before_relaxation": {"space_group": "Fm-3m", "cell": {"a": 8.152}, "sites": [["K", "8c", 0.25, 0.25, 0.25], ["Te", "4a", 0, 0, 0]]}}, "measured": ["Measured at an unlisted temperature: a = 8.152 Å (Zintl et al., Zeitschrift für Elektrochemie und angewandte physikalische Chemie 40, 588, 1934; COD 1011377). Cells that old were often given in kX units, and so may be 0.2% too short. The relaxed volume is 0.3% smaller."], "notes_on_the_results": {"notes": ["Relaxed K₂Te: space group Fm-3m, 3 atoms in the primitive cell, 45.01 Å³ per atom, 2.53 g/cm³", "Neighbours: K has 4 Te at 3.53 Å [KTe₄ tetrahedron]. Te has 8 K at 3.53 Å [TeK₈ cube].", "Formation energy: −1.056 eV per atom, from bcc K (space group Im-3m) and trigonal Te (space group P3_121).", "Magnetism: no moments survive from a start with parallel spins.", "Band gap (rVV10): 1.85 eV, indirect, from L to Γ. The least direct gap is 1.91 eV, at Γ. Spin–orbit coupling, which is left out, may narrow this gap. In our tests on 257 tellurides, pooled over methods from PBE and r²SCAN to hybrids and G₀W₀, it took 0.2 eV off the gap in the median, and up to 0.6."]}, "run_times": {"this_calculation": ["VASP, rVV10 single point (3 atoms, 4×4×4 k-mesh, spin-polarised, light settings): 22 s on 16 vCPUs (AMD EPYC).", "The learned potential PET-OMat, finite-difference Hessian to precondition DFT's relaxation, 2 runs (3 atoms): 8 to 13 s each on 4 vCPUs (AMD EPYC).", "VASP, rVV10 relaxation, 2 runs (3 atoms): 49 s (6×6×6 k-mesh, 3 steps) and 65 s (4×4×4 k-mesh, 4 steps) on 16 vCPUs.", "VASP, rVV10 single point with band energies (3 atoms, 4×4×4 k-mesh, bands at 44 k-points): 88 s on 16 vCPUs (AMD EPYC).", "Together these used 61 vCPU-minutes."]}}